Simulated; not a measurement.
{"formula": "LuYO2(O2)", "space_group": "Cm", "property": "surface energy and band edges", "of": {"face": "(1 0 0)", "terminations": ["O, with O at 0.36 Å and Lu at 0.59 Å beneath it as cut", "O, with O at 0.35 Å and Y at 0.60 Å beneath it as cut"]}, "method": {"name": "r²SCAN on a slab, with HSE06 for the band edges that are marked so", "program": "dft", "known_error": "In our tests on ten faces, ionisation energies were on average 0.4 eV off in HSE06 and 0.8 in r²SCAN, and up to 1.1 and 1.7 too low (MgO), and seven faces' affinities 0.3 and 0.4 eV off on average, and up to 0.9 and 1.2; the surface energy is untested."}, "notes": ["The band edges given are the crystal's own.", "Broken O–O bonds may be left dangling, and a face that rebonds can have a far lower energy and other band edges.", "The surface stress is rough: in our test on one face of a metal, it went from 0.8 to 1.9 N/m with the mesh and the thickness.", "The cut breaks 4.5 Lu–O (2.21 Å), 4.5 O–O (1.47 Å) and 4.5 Y–O (2.23 Å) bonds per nm², for the two new faces together.", "The slab's two sides differ, so its energy and stress are their means, and any pair of numbers is in the order of the terminations.", "The slab is bare and stoichiometric. A learned potential (PET-OMat) chose its cut and starting positions, from which r²SCAN relaxed it, with its middle held. A reconstruction may have been missed.", "The remaining notes are on the crystal's structure and ground state.", "The gap in r²SCAN is typically 20 to 30% too narrow, by our tests."], "caution": "Some of these results are doubtful; see the notes after them.", "values": {"mean_surface_energy_J_per_m2": 1.7, "ionisation_energy_eV": [6.78, 6.35], "electron_affinity_eV": [2.41, 1.98], "ionisation_energy_hse06_eV": [7.29, 6.96], "electron_affinity_hse06_eV": [1.44, 1.11], "work_function_eV": [6.6, 6.16], "mean_tensile_surface_stress_averaged_over_directions_N_per_m": 0.9, "outer_atoms_move_out_from_slab_middle_A": [{"O": -0.1}, {"O": -0.12}]}, "structure": {"cell": {"a": 6.77, "b": 3.65, "c": 6.103, "beta": 96.04}, "sites": [["Lu", "2a", 0, 0, 0], ["Y", "2a", 0.3635, 0, 0.457], ["O", "2a", 0.0346, 0, 0.3693], ["O", "2a", 0.327, 0, 0.0773], ["O", "2a", 0.5872, 0, 0.7842], ["O", "2a", 0.7745, 0, 0.6817]], "relaxed_in": "r²SCAN", "starting_structure": "a calculated one from the Alexandria database", "slab": {"atoms": 42, "thickness_A": 23.6, "surface_cell": {"a": 3.65, "b": 6.1, "gamma": 90.0}}}, "ground_state": {"method": "r²SCAN", "program": "dft", "energy_above_hull_meV_per_atom": 17, "magnetic_order": "none"}, "notes_on_the_results": {"notes": ["The slab has no gap, because its faces have states of their own or charge passes between them. Moments or a larger reconstruction could open a gap and lower the energy.", "HSE06 was run on a mesh that is coarse for a slab with no gap, so its band edges are less sure.", "Another cut of this face, which the learned potential puts about as low or lower, wasn't calculated to the end or failed a check."]}, "run_times": {"this_property": ["The learned potential PET-OMat, first guess at the structure, which DFT may not use (6 atoms): 8 s on 4 vCPUs (AMD EPYC).", "The learned potential PET-OMat, screening and relaxations of candidate slabs, 5 runs (at most 128 atoms): from 51 s (1 face) to 4.9 min (14 faces) on 16 vCPUs (AMD EPYC), summing to 10 min.", "r²SCAN single point, 8 runs (cell with vacuum): from 21 s (42 atoms, 18 k-points) to 5.8 min (84 atoms, 72 k-points) on 16 vCPUs (AMD EPYC), summing to 11 min.", "r²SCAN single point, 5 runs: from 11 s (6 atoms, 192 k-points) to 51 s (30 atoms, 24 k-points, cell with vacuum) on 4 vCPUs (AMD EPYC), summing to 2.1 min.", "r²SCAN single point, 5 runs (6 atoms): from 6 s (162 k-points) to 2.1 min (2,700 k-points) on 4 vCPUs, summing to 2.7 min.", "r²SCAN single point (36 atoms, 12 k-points, cell with vacuum): 23 s on 16 vCPUs (AMD EPYC).", "r²SCAN single point, 2 runs: 5 s (30 atoms, 135 k-points, cell with vacuum) and 5 s (12 atoms, 1,440 k-points) on one H100 GPU.", "r²SCAN relaxation in a fixed cell, 3 runs (cell with vacuum): from 53 s (36 atoms, 9 k-points, 6 steps) to 3.6 min (30 atoms, 60 k-points, 5 steps) on 4 vCPUs (Intel Xeon), summing to 6.3 min.", "r²SCAN relaxation in a fixed cell, 2 runs (cell with vacuum): 32 s (54 atoms, 9 k-points, 6 steps) and 73 s (42 atoms, 60 k-points, 7 steps) on 16 vCPUs (AMD EPYC).", "r²SCAN single point with band energies (54 atoms, 12 k-points, bands at 20 k-points, cell with vacuum): 50 s on 16 vCPUs (AMD EPYC).", "r²SCAN single point with band energies, 2 runs (6 atoms, bands at 1 k-point): 6 s (75 k-points) and 7 s (108 k-points) on 4 vCPUs (AMD EPYC).", "HSE06 single point with band energies (6 atoms, 75 k-points, bands at 8 k-points): 11 s on 16 vCPUs (AMD EPYC).", "HSE06 single point, 2 runs (cell with vacuum): 37 s (36 atoms, 4 k-points) and 2.1 min (30 atoms, 24 k-points) on 16 vCPUs (AMD EPYC).", "Together these used 8.0 vCPU-hours and 10 s of an H100.", "These runs were for 6 cuts of its faces together."]}}